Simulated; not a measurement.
{"formula": "C6H14Cl2N2O2Zn", "space_group": "P-1", "property": "electric field gradients and quadrupole couplings", "method": {"name": "r²SCAN+rVV10", "program": "dft", "known_error": "In our tests on 74 crystals, 83 quadrupole couplings of various elements lay typically 10% from the measured ones, and within 25% four times in five, though small ones can be far off."}, "notes": ["The gradients are for atoms at rest. Vzz is the tensor's principal value of largest size. A coupling is the size of eQVzz/h, for the isotope's tabulated quadrupole moment Q (Stone, IAEA, INDC(NDS)-0833, 2021). A site's number counts its element's sites in the structure's order.", "Our tests had no ²H, and no ¹⁴N in a molecule. Where water or a CH₃, NH₃ or NH₄ group turns, a measured coupling is an average, and can be far smaller.", "The remaining notes are on the crystal's structure and ground state.", "In a crystal of molecules, the gap in r²SCAN+rVV10 was typically 35 to 45% narrower than by G₀W₀ in our tests."], "caution": "Some of these results are doubtful; see the notes after them.", "values": {"sites": {"N1": {"Vzz_1e21_V_per_m2": 9.48, "asymmetry": 0.5, "isotope": "14N", "quadrupole_coupling_size_MHz": 4.68, "highest_NQR_line_MHz": 4.1}, "N2": {"Vzz_1e21_V_per_m2": 9.14, "asymmetry": 0.56, "isotope": "14N", "quadrupole_coupling_size_MHz": 4.52, "highest_NQR_line_MHz": 4.02}, "H1": {"Vzz_1e21_V_per_m2": 2.81, "asymmetry": 0.03, "isotope": "2H", "quadrupole_coupling_size_MHz": 0.194, "highest_NQR_line_MHz": 0.147}, "H2": {"Vzz_1e21_V_per_m2": 2.78, "asymmetry": 0.05, "isotope": "2H", "quadrupole_coupling_size_MHz": 0.192, "highest_NQR_line_MHz": 0.146}, "H3": {"Vzz_1e21_V_per_m2": 3.51, "asymmetry": 0.21, "isotope": "2H", "quadrupole_coupling_size_MHz": 0.243, "highest_NQR_line_MHz": 0.195}, "H4": {"Vzz_1e21_V_per_m2": 2.7, "asymmetry": 0.03, "isotope": "2H", "quadrupole_coupling_size_MHz": 0.186, "highest_NQR_line_MHz": 0.141}, "H5": {"Vzz_1e21_V_per_m2": 3.58, "asymmetry": 0.19, "isotope": "2H", "quadrupole_coupling_size_MHz": 0.247, "highest_NQR_line_MHz": 0.197}, "H6": {"Vzz_1e21_V_per_m2": 2.76, "asymmetry": 0.03, "isotope": "2H", "quadrupole_coupling_size_MHz": 0.191, "highest_NQR_line_MHz": 0.145}, "H7": {"Vzz_1e21_V_per_m2": 2.84, "asymmetry": 0.05, "isotope": "2H", "quadrupole_coupling_size_MHz": 0.196, "highest_NQR_line_MHz": 0.149}, "H8": {"Vzz_1e21_V_per_m2": 2.69, "asymmetry": 0.02, "isotope": "2H", "quadrupole_coupling_size_MHz": 0.186, "highest_NQR_line_MHz": 0.14}, "H9": {"Vzz_1e21_V_per_m2": 2.79, "asymmetry": 0.05, "isotope": "2H", "quadrupole_coupling_size_MHz": 0.193, "highest_NQR_line_MHz": 0.147}, "H10": {"Vzz_1e21_V_per_m2": 2.76, "asymmetry": 0.03, "isotope": "2H", "quadrupole_coupling_size_MHz": 0.191, "highest_NQR_line_MHz": 0.145}, "H11": {"Vzz_1e21_V_per_m2": 2.85, "asymmetry": 0.05, "isotope": "2H", "quadrupole_coupling_size_MHz": 0.197, "highest_NQR_line_MHz": 0.15}, "H12": {"Vzz_1e21_V_per_m2": 2.74, "asymmetry": 0.04, "isotope": "2H", "quadrupole_coupling_size_MHz": 0.189, "highest_NQR_line_MHz": 0.143}, "H13": {"Vzz_1e21_V_per_m2": 2.71, "asymmetry": 0.04, "isotope": "2H", "quadrupole_coupling_size_MHz": 0.187, "highest_NQR_line_MHz": 0.142}, "H14": {"Vzz_1e21_V_per_m2": 2.82, "asymmetry": 0.04, "isotope": "2H", "quadrupole_coupling_size_MHz": 0.195, "highest_NQR_line_MHz": 0.148}, "Zn": {"Vzz_1e21_V_per_m2": -1.93, "asymmetry": 0.89, "isotope": "67Zn", "quadrupole_coupling_size_MHz": 5.69, "highest_NQR_line_MHz": 1.53}, "C1": {"Vzz_1e21_V_per_m2": 3.7, "asymmetry": 0.4}, "C2": {"Vzz_1e21_V_per_m2": 1.02, "asymmetry": 0.37}, "C3": {"Vzz_1e21_V_per_m2": 1.04, "asymmetry": 0.14}, "C4": {"Vzz_1e21_V_per_m2": 3.78, "asymmetry": 0.38}, "C5": {"Vzz_1e21_V_per_m2": 1.09, "asymmetry": 0.41}, "C6": {"Vzz_1e21_V_per_m2": 1.07, "asymmetry": 0.49}, "O1": {"Vzz_1e21_V_per_m2": 20.9, "asymmetry": 0.83, "isotope": "17O", "quadrupole_coupling_size_MHz": 13.0, "highest_NQR_line_MHz": 3.53}, "O2": {"Vzz_1e21_V_per_m2": 21.4, "asymmetry": 0.81, "isotope": "17O", "quadrupole_coupling_size_MHz": 13.3, "highest_NQR_line_MHz": 3.62}, "Cl1": {"Vzz_1e21_V_per_m2": 11.3, "asymmetry": 0.19, "Vzz_axis": "along c (towards a neighbouring Zn)", "isotope": "35Cl", "quadrupole_coupling_size_MHz": 22.3, "highest_NQR_line_MHz": 11.2}, "Cl2": {"Vzz_1e21_V_per_m2": 9.97, "asymmetry": 0.3, "Vzz_axis": "towards a neighbouring Zn", "isotope": "35Cl", "quadrupole_coupling_size_MHz": 19.7, "highest_NQR_line_MHz": 10.0}}}, "structure": {"cell": {"a": 7.084, "b": 8.502, "c": 10.498, "alpha": 87.29, "beta": 71.55, "gamma": 67.73}, "sites": [["N", "2i", 0.0088, 0.0694, 0.2286], ["N", "2i", 0.1916, 0.5235, 0.7248], ["H", "2i", 0.0359, 0.2297, 0.7895], ["H", "2i", 0.0029, 0.676, 0.9565], ["H", "2i", 0.2185, 0.4183, 0.5611], ["H", "2i", 0.1973, 0.5267, 1.0221], ["H", "2i", 0.2787, 0.0045, 0.0928], ["H", "2i", 0.1919, 0.0877, 0.8792], ["H", "2i", 0.3209, 0.1342, 0.7149], ["H", "2i", 0.2416, 0.7056, 0.9489], ["H", "2i", 0.3016, 0.7564, 0.5684], ["H", "2i", 0.3586, 0.94, 0.5194], ["H", "2i", 0.423, 0.6097, 0.1349], ["H", "2i", 0.3769, 0.5636, 0.3071], ["H", "2i", 0.4833, 0.8072, 0.6274], ["H", "2i", 0.45, 0.7358, 0.2533], ["Zn", "2i", 0.0684, 0.2682, 0.2822], ["C", "2i", 0.1576, 0.968, 0.7206], ["C", "2i", 0.1791, 0.114, 0.7787], ["C", "2i", 0.1745, 0.611, 0.9415], ["C", "2i", 0.2932, 0.508, 0.81], ["C", "2i", 0.3336, 0.8597, 0.6025], ["C", "2i", 0.4764, 0.6065, 0.2216], ["O", "2i", 0.1626, 0.9619, 0.1164], ["O", "2i", 0.3201, 0.4251, 0.6038], ["Cl", "2i", 0.0585, 0.2719, 0.4952], ["Cl", "2i", 0.3846, 0.2185, 0.1207]], "relaxed_in": "r²SCAN+rVV10", "starting_structure": "a measured one from the Crystallography Open Database"}, "ground_state": {"method": "r²SCAN+rVV10", "program": "dft", "energy_above_hull_meV_per_atom": 249, "magnetic_order": "none"}, "notes_on_the_results": {"notes": ["By Löwdin's projections, Cl1's p orbital along the axis of Vzz holds 1.80 electrons, and the two across it 1.94 each on average; Cl2's p orbital along the axis of Vzz holds 1.81 electrons, and the two across it 1.94 each on average. These counts move charge from anions to cations, so they compare only between sites with like neighbours, and to about 0.03 electron. In our tests an imbalance of under 0.2 electron followed the gradient poorly.", "Where the asymmetry is near 1, Vzz's sign and axis say little.", "The remaining notes are on the crystal's structure and ground state.", "Its volume ends 8% smaller than in the measured structure from which it began. The calculation leaves out thermal and zero-point expansion."]}, "run_times": {"this_property": ["r²SCAN+rVV10 single point with electric field gradients (54 atoms, 90 k-points): 15 s on 16 vCPUs (AMD EPYC).", "r²SCAN+rVV10 single point (54 atoms, 90 k-points): 44 s on 16 vCPUs (AMD EPYC).", "Together these used 16 vCPU-minutes."]}}